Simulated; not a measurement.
{"formula": "Li2SO4·H2O", "space_group": "P2_1", "property": "the electronic and static permittivities, Born charges and optical vibrations at Γ", "method": {"name": "the dielectric response, starting from the crystal as relaxed in r²SCAN0", "program": "our DFT code", "run_in": "r²SCAN0", "as_run": ["Our DFT code calculated the response to a field and the vibrations at Γ by perturbation theory in r²SCAN0, for the relaxed crystal. The force constants come from a coarser k-mesh than usual, and are corrected by the change that r²SCAN shows between the two."], "by_quantity": ["birefringence: r²SCAN0, of the electrons alone, at long wavelengths; in size", "refractive index: r²SCAN0, of the electrons alone, at long wavelengths"], "in_general": "Perturbation theory gives the electronic permittivity and, except in most magnets, the Born charges. Where it can't take the ground state's functional, another stands in. Harmonic vibrations give the ions' part. Against measurements, r²SCAN's electronic permittivity was typically 5% off (HSE06's 2%), at worst 31% high or 66% low, and the top frequency 3%. Across 120 crystals, r²SCAN's static permittivity was typically 4% off below 20, and 21% above. Our DFT code gives the electrons' response and force constants. A repeat uses VASP. Our own scripts take slopes where runs give only forces or Berry phases, impose symmetry and sum rules, find the modes, and apply Gonze and Lee's formulas."}, "notes": ["Our DFT code calculated the response to a field and the vibrations at Γ by perturbation theory in r²SCAN0, for the relaxed crystal. The force constants come from a coarser k-mesh than usual, and are corrected by the change that r²SCAN shows between the two."], "values": {"electronic_permittivity": 2.11, "static_permittivity": 5.1, "refractive_index": 1.454, "birefringence": 0.028, "lowest_optical_vibration_at_Γ_in_cm⁻¹": 76, "highest_vibration_at_Γ_without_the_longitudinal_shift_in_cm⁻¹": 3773, "highest_vibration_at_Γ_with_the_longitudinal_shift_in_cm⁻¹": 3789}, "structure": {"cell": {"a": 5.427, "b": 4.799, "c": 8.095, "beta": 107.22}, "sites": [["Li", "2a", 0.0585, 0, 0.3957], ["Li", "2a", 0.1947, 0.51, 0.0063], ["H", "2a", 0.4687, 0.8915, 0.3138], ["H", "2a", 0.4935, 0.6332, 0.5498], ["S", "2a", 0.2087, 0.0125, 0.7922], ["O", "2a", 0.066, 0.1243, 0.6216], ["O", "2a", 0.1024, 0.1335, 0.9233], ["O", "2a", 0.1749, 0.7086, 0.7899], ["O", "2a", 0.4127, 0.9643, 0.4077], ["O", "2a", 0.4804, 0.0856, 0.8301]], "relaxed_in": "r²SCAN0", "starting_structure": "a measured one from the Crystallography Open Database"}, "notes_on_the_results": {"notes": ["Electronic permittivity ε∞, with the ions held: 2.15 along b, and from 2.07 to 2.12 in the plane of a and c, with a mean of 2.11. Well below the gap and above the vibrations, the mean gives a refractive index of 1.454, and the birefringence is 0.028.", "Born charges in e, as means over directions, with their range over an element's sites: Li +1.04 to +1.08, H +0.52 to +0.53, S +3.47, O −1.42 to −0.99.", "Static permittivity, with the ions free and the cell held: 6.84 along b, and from 4.06 to 4.41 in the plane of a and c, with a mean of 5.10. Of the 2.99 that the ions add to the mean, 0.41 comes from the vibration at 76 cm⁻¹ (kinetic energy 83% O), 0.33 from that at 398 cm⁻¹ (54% Li, 25% H and 21% O) and 0.30 from that at 381 cm⁻¹ (75% Li and 25% O). The polar vibrations' mean frequency, weighted by what each adds and taken over inverse squares, is 165 cm⁻¹.", "Optical vibrations at Γ, without the longitudinal shift, run from 76 to 3773 cm⁻¹, and number 57. The lowest one's kinetic energy is 83% O, and the highest one's 93% H. With the field that a long polar wave brings, the highest frequency in any direction is 3789 cm⁻¹."]}, "run_times": {"this_calculation": ["Our DFT code, r²SCAN0 DFPT Γ-point phonons with their ground state (20 atoms, 18 k-points): 25 min on 16 vCPUs (AMD EPYC).", "Our DFT code, r²SCAN DFPT Γ-point phonons with their ground state, 2 runs (20 atoms): 2.7 min (18 k-points) and 3.4 min (48 k-points) on 16 vCPUs.", "Our DFT code, r²SCAN0 single point (20 atoms, 12 k-points): 15 s on 16 vCPUs (AMD EPYC).", "Our DFT code, r²SCAN0 DFPT permittivity and Born charges with their ground state (20 atoms, 12 k-points): 2.2 min on 16 vCPUs (AMD EPYC).", "Together these used 9.0 vCPU-hours."]}}